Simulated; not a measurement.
{"formula": "Ag3GeCl2F6", "space_group": "C2/m", "property": "relaxed structure and formation energy", "method": {"name": "r²SCAN", "program": "dft", "known_error": "On oxides and halides in our tests, it missed measured formation enthalpies by 0.07 eV per atom and volumes by 1% on average. Its competing phases and elements may have used any of our builds. Put on one zero, their energies agreed within 0.13 meV per atom in nine of ten, but about one magnetic run in fifty ended in another state."}, "notes": ["A learned potential took the relaxation's first steps, and DFT finished it. No distortion of lower symmetry was looked for, except any that an order of spins or orbitals brings, so the crystal may be unstable against one.", "The hull is built from a list of measured and predicted phases of these elements, in the same method. Most of those were relaxed by a learned potential and then loosely by DFT, which in a few left the potential's cell as it was.", "In our tests the cohesive energies of 22 transition metals missed by 0.4 eV per atom on average, and a compound carries its elements' errors in proportion.", "The states at the Fermi level are averaged over about 0.1 eV.", "A label such as Ag1 counts that element's sites, in the structure's order.", "The formation energy is relative to fcc Ag, diamond Ge, Cl₂ molecules and F₂ molecules.", "Our list of phases has no other structure of this formula, so none was compared.", "Without a U, r²SCAN can turn an insulating oxide or halide with moments into a metal.", "r²SCAN can give a metal moments that are too large, or that the real one lacks, and can choose the wrong order."], "caution": "Some of these results are doubtful; see the notes after them.", "values": {"formation_energy_eV_per_atom": -1.68, "energy_above_hull_meV_per_atom": 0, "cohesive_energy_eV_per_atom": 3.38, "band_gap_eV": 0.0, "states_at_fermi_level_per_eV_per_atom": 0.3, "unenhanced_sommerfeld_coefficient_mJ_per_K2_per_mol_of_atoms": 0.71, "density_g_per_cm3": 5.05, "volume_Å3_per_atom": 15.92, "magnetic_order": "ferromagnetic", "kind_of_order_is_decided_in_this_method": false, "net_moment_μB_per_formula_unit": 0.92, "dimensions_of_bonding": 3, "is_polar": false, "nearest_neighbours_Å": {"Ge–F": 1.79, "Ag–F": 2.45, "Ag–Cl": 2.46}, "neighbours": {"Ag1": "4 F at 2.45 Å and 2 Cl at 2.46 Å [AgF₄Cl₂ octahedron, angles 80 to 100°]", "Ag2": "2 Cl at 2.48 Å, 4 F (2 at 2.57 and 2 at 2.59 Å) and 2 Ag at 3.18 Å", "Ge": "6 F (2 at 1.79 and 4 at 1.82 Å) [GeF₆ octahedron]", "Cl": "3 Ag (1 at 2.46 and 2 at 2.48 Å)", "F1": "1 Ge at 1.79 Å and 2 Ag at 2.57 Å", "F2": "1 Ge at 1.82 Å and 2 Ag at 2.45 and 2.59 Å"}, "shortest_distances_of_other_pairs_Å": {"Ag–Ge": 3.54}, "lowest_mixture_of_other_formulas": [{"formula": "Ag2GeF6", "space_group": "P2_1/c", "share_of_atoms": 0.75, "formation_energy_eV_per_atom": -2.054, "structure_is_from": "Alexandria"}, {"formula": "Ag3Cl5", "space_group": "C2/m", "share_of_atoms": 0.222, "formation_energy_eV_per_atom": -0.584, "structure_is_by_analogy": true}, {"formula": "Cl2", "space_group": "Cmce", "share_of_atoms": 0.028, "formation_energy_eV_per_atom": -0.108, "structure_is_from": "the Materials Project"}], "energy_above_that_mixture_meV_per_atom": -7}, "structure": {"cell": {"a": 12.651, "b": 6.36, "c": 4.749, "beta": 88.77}, "sites": [["Ag", "2a", 0, 0, 0], ["Ag", "4f", 0.25, 0.25, 0.5], ["Ge", "2d", 0, 0.5, 0.5], ["Cl", "4i", 0.1857, 0, 0.1419], ["F", "4i", 0.3837, 0, 0.7226], ["F", "8j", 0.061, 0.2958, 0.7091]], "relaxed_in": "r²SCAN", "before_relaxation": {"source": "a calculated one from the Alexandria database", "space_group": "C2/m", "cell": {"a": 12.716, "b": 6.526, "c": 4.997, "beta": 90.64}, "sites": [["Ag", "2a", 0, 0, 0], ["Ag", "4f", 0.25, 0.25, 0.5], ["Ge", "2d", 0, 0.5, 0.5], ["Cl", "4i", 0.1853, 0, 0.1633], ["F", "4i", 0.3839, 0, 0.7137], ["F", "8j", 0.0633, 0.2974, 0.704]]}}, "notes_on_the_results": {"notes": ["Through its 2 Cl and 4 F, Ag1 shares corners with 8 Ag (Ag–F/Cl–Ag 114 to 121°) and 4 Ge. Through its 2 Cl and 4 F, Ag2 shares edges with 2 Ag and 2 Ge, and corners with 4 Ag (Ag–F/Cl–Ag 114 to 121°). Through its 6 F, Ge shares edges with 4 Ag, and corners with 4 Ag.", "The magnetic order is undecided, since the lowest states are too close to rank with confidence.", "Its Fermi level lies about 0.5 eV below a gap of about 2.4 eV, with 1 hole between them for every 12 atoms."]}, "run_times": {"relaxation_and_ground_state": ["The learned potential PET-MAD, first guess at the structure, which DFT may not use (12 atoms): 11 s on 4 vCPUs (AMD EPYC).", "r²SCAN single point, 7 runs (12 atoms): from 12 s (90 k-points, light settings) to 31 s (120 k-points, spin-polarised, light settings) on 4 vCPUs (Intel Xeon), summing to 2.6 min.", "r²SCAN single point, 13 runs (spin-polarised): from 10 s (12 atoms, 144 k-points, light settings) to 39 s (12 atoms, 448 k-points) on 16 vCPUs, summing to 4.3 min.", "r²SCAN relaxation (12 atoms, 192 k-points, spin-polarised, 7 steps): 28 s on 16 vCPUs (Intel Xeon).", "r²SCAN single point with band energies, 2 runs (12 atoms, 512 k-points, spin-polarised): 26 s (bands at 5 k-points) and 38 s (bands at 331 k-points) on 16 vCPUs (Intel Xeon).", "Together these used 1.7 vCPU-hours."]}}